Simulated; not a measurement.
{"material": "A free film of monoclinic (P2₁/c) Hf0.5Zr0.5O2 with (111) faces, 5 layers of cations thick, at +3% biaxial strain, bare", "series": ["A free film of monoclinic (P2₁/c) Hf0.5Zr0.5O2 with (111) faces, 5 layers of cations thick, bare. What changes is the strain.", "A free film of a compound in the phase monoclinic (P2₁/c) with (111) faces, 5 layers of cations thick, at +3% biaxial strain, bare. What changes is the compound.", "A free film of Hf0.5Zr0.5O2 with faces that come from the fluorite cube's {111}, 5 layers of cations thick, at +3% biaxial strain, bare. What changes is the phase and its face."], "method": "Plane-wave PAW DFT in VASP 6.6.1, with static nuclei and a 600 eV cutoff, on a neutral periodic film of Zr10Hf10O40 with 14 Å of vacuum and a dipole correction. It was cut from the crystal's r²SCAN+rVV10 structure (indexed on a cell of 5.107, 5.209 and 5.268 Å at 90.0°, 99.2° and 90.0°), with a face of 7.514 × 7.631 Å at 115.0°. Hf and Zr fill alternate planes, which cross the film. Energies are on a 1×2 k-mesh that is shifted off Γ. Levels are on a 2×2 one with Γ, which can miss a band's edge, and so are HSE06's energies, as differences from r²SCAN+rVV10's. One-shot HSE06 is HSE06's energy and levels on r²SCAN+rVV10's orbitals, without self-consistency. There is no vibrational energy, substrate or electrode. The learned potential PET-MAD, with an electrostatic term of ours, relaxed 574 arrangements of a face on 1 cut between the layers of cations, with the inside held, and then 10 whole films. It also relaxed 3 starts made from the forms that like films take at another thickness or strain, in a smaller cell or in a like compound, or from its own with Hf and Zr exchanged. With steps from PET-MAD, r²SCAN+rVV10 relaxed 1 structure. No larger cell was searched, and no other phase unless this film or a like one fell into it. Every atom was free, with no symmetry. The other functionals' values are single points on that structure and on its crystal's. By our own marks, a film keeps its phase if at most a twentieth of its middle layers' bonds break, as few are new, and as vectors they lie within 0.42 Å of the crystal's on average. A bond that moves by over 1.2 Å counts as broken.", "known_errors": ["r²SCAN+rVV10's bare surface energies, as means over Wulff shapes, against 17 measured on oxides, nearly all by calorimetry on powders: 28% off on average (our mark is 25%), and 7 are too large in size; the changes between them are 79% off (mark 50%), and 37 of 49 go the right way. This missed our marks. The measurements disagree too: monoclinic ZrO2 has 3.45 J/m² by its heat of solution (Radha et al., 2009), and 1.93 by that of adsorbing water (Drazin and Castro, 2015).", "r²SCAN+rVV10's shifts of the outer atoms, against 18 from diffraction on TiO2, Al2O3, MgO and ZnO: 64% off on average (our mark is 40%), and 12 are too large in size; 16 of 18 have the right sign. This missed our marks.", "The crystals' ionisation energies in HSE06, one-shot or self-consistent, against 9 from photoemission on oxides and GaN: 7% off on average (our mark is 10%), and 3 are too large in size; the changes between them are 71% off (mark 50%), and 24 of 27 go the right way. This missed our marks.", "A search with twice the effort, from another seed, found a lower form, by over 0.02 J/m², in 0 of 40 bare films that keep their phase. The largest gain was 0.00 J/m², or 0% of their mean surface energy.", "The records give the forms so found, but a film with no such start may have missed as much.", "In PBEsol, Quantum ESPRESSO's energies for each area differ from VASP's by 1.1% on average, in 82 of our bare films.", "On average over the 306 of our bare Hf0.5Zr0.5O2 films that had both, one-shot HSE06 differs from self-consistent HSE06 by 0.2% in the energy for each area, +0.05 eV (+0.6%) in the ionisation energy and +0.13 eV (+2.4%) in the gap."], "thickness_at_the_crystal's_density_nm": 1.38, "r²SCAN+rVV10_phase": "Of the 56 bonds that its middle has as cut, it has broken 0, and it has made 0 new. As vectors they lie 0.04 Å from the crystal's. The coordination there is 6.6. So it keeps its phase.", "energies": {"about": "The film's energy over that of its crystal under the same strain, for the area of its two faces, so it's their mean.", "surface_energy_J_per_m2": {"r²SCAN+rVV10": 1.727, "r²SCAN": 1.507, "PBEsol": 1.428, "LDA": 1.659, "one-shot HSE06": 1.394, "spread_as_percent_of_the_main_value": 19}, "the_compound's_usual_phase": "monoclinic (P2₁/c)", "the_film's_energy_over_that_phase's_crystal_meV_per_cation": {"r²SCAN+rVV10": 620.2, "r²SCAN": 536.5, "PBEsol": 520.4, "LDA": 627.2, "one-shot HSE06": 505.7}, "its_own_crystal's_part_of_that_meV_per_cation": {"r²SCAN+rVV10": 59.9, "r²SCAN": 47.6, "PBEsol": 57.1, "LDA": 89.0, "one-shot HSE06": 53.6}}, "r²SCAN+rVV10_stress": {"about": "The film's stress beyond its crystal's, as the mean of its two faces. It's positive where a face would shrink, and x is along the cell's first axis.", "surface_stress_N_per_m": {"xx": 3.3, "yy": 1.79, "xy": -0.5}, "the_crystal's_own_GPa": {"xx": 10.49, "yy": 7.25, "xy": -1.02}}, "levels_eV": {"the_top's_vacuum_over_the_bottom's": {"r²SCAN+rVV10": 0.02, "r²SCAN": 0.02, "PBEsol": 0.02, "LDA": 0.01}, "about_the_edges": "Against the vacuum beside each face. The film's own edges are its last filled and first empty levels, wherever in the film they lie. The crystal's edges are those of the bulk, placed by the mean potential at the middle layers' cations, so they leave out surface states and confinement.", "the_film's_own_edges": {"r²SCAN+rVV10": {"top": {"ionisation_energy": 7.03, "electron_affinity": 2.8}, "bottom": {"ionisation_energy": 7.0, "electron_affinity": 2.78}, "gap": 4.23}, "one-shot HSE06": {"top": {"ionisation_energy": 7.78, "electron_affinity": 2.34}, "bottom": {"ionisation_energy": 7.76, "electron_affinity": 2.32}, "gap": 5.44}}, "the_crystal's_edges": {"r²SCAN+rVV10": {"top": {"ionisation_energy": 7.09, "electron_affinity": 2.96}, "bottom": {"ionisation_energy": 7.06, "electron_affinity": 2.94}, "gap": 4.12}, "one-shot HSE06": {"top": {"ionisation_energy": 7.81, "electron_affinity": 2.51}, "bottom": {"ionisation_energy": 7.79, "electron_affinity": 2.48}, "gap": 5.3}}}, "r²SCAN+rVV10_structure": {"about": "Coordinations are Hoppe's effective ones, with their weighted bond lengths. An anion's charge is Bader's, with its hydrogens'. A face's anions are those down to 1.2 Å under its outer layer of cations.", "space_group_within_0.05_A": "P1", "its_cut_leaves_two_like_faces": true, "the_crystal": {"coordination": 6.6, "bond_A": 2.148, "bader_charge_e": 2.67, "anions": ["4 O on 3 cations at 2.10 Å, -1.30 e", "4 O on 4 cations at 2.22 Å, -1.36 e"]}, "layers_of_cations_from_the_top": {"coordination": [5.2, 6.6, 6.6, 6.6, 5.2], "bond_A": [2.105, 2.147, 2.147, 2.148, 2.102], "bader_charge_e": [2.62, 2.67, 2.66, 2.66, 2.62]}, "spacings_between_them_A": [2.746, 2.759, 2.76, 2.747], "their_changes_from_the_crystal's_percent": [-0.4, 0.1, 0.1, -0.4], "each_face's_anions_and_any_foreign_ones_inside": {"top": ["3 O on 2 cations at 2.04 Å, -1.29 e", "3 O on 3 cations at 2.14 Å, -1.32 e", "2 O on 4 cations at 2.24 Å, -1.35 e"], "bottom": ["3 O on 2 cations at 2.04 Å, -1.29 e", "3 O on 3 cations at 2.14 Å, -1.32 e", "2 O on 4 cations at 2.24 Å, -1.34 e"]}, "cell_A": [[7.514, 0.0, 0.0], [-3.224, 6.917, 0.0], [0.0, 0.0, 27.2]], "fractional_positions": {"O": "0.3749 0.2455 0.7417; 0.0251 0.3546 0.7322; 0.5741 0.9842 0.7306; 0.0150 0.8396 0.7254; 0.6300 0.5448 0.6844; 0.2285 0.6758 0.6837; 0.1536 0.1623 0.6667; 0.7937 0.2652 0.6613; 0.7508 0.9121 0.6427; 0.3877 0.0086 0.6355; 0.9384 0.6434 0.6266; 0.3485 0.4990 0.6207; 0.5692 0.3305 0.5826; 0.9768 0.1825 0.5764; 0.5207 0.8236 0.5698; 0.1692 0.9183 0.5609; 0.1044 0.5621 0.5425; 0.7470 0.6635 0.5353; 0.2927 0.3064 0.5228; 0.7020 0.1652 0.5185; 0.9290 0.9874 0.4822; 0.3379 0.8405 0.4773; 0.8820 0.4827 0.4665; 0.5295 0.5829 0.4589; 0.4654 0.2271 0.4405; 0.1067 0.3218 0.4318; 0.6531 0.9631 0.4235; 0.0622 0.8221 0.4184; 0.2821 0.6524 0.3807; 0.6930 0.5038 0.3740; 0.2412 0.1377 0.3660; 0.8839 0.2333 0.3580; 0.8390 0.8798 0.3397; 0.4727 0.9828 0.3349; 0.4036 0.4783 0.3177; 0.0035 0.6051 0.3157; 0.6185 0.3136 0.2759; 0.6045 0.7897 0.2694; 0.0569 0.1611 0.2692; 0.2631 0.9006 0.2583", "Hf": "0.3141 0.9940 0.7092; 0.8433 0.0733 0.7048; 0.6607 0.6445 0.6116; 0.2330 0.7170 0.6052; 0.0185 0.3053 0.5067; 0.5857 0.3792 0.5037; 0.3800 0.9654 0.4078; 0.9428 0.0309 0.4031; 0.7158 0.5958 0.3042; 0.3222 0.7216 0.3026", "Zr": "0.3102 0.4243 0.7000; 0.9156 0.5557 0.6978; 0.6875 0.1173 0.5978; 0.2492 0.1826 0.5934; 0.0449 0.7691 0.4976; 0.6113 0.8420 0.4942; 0.3970 0.4289 0.3961; 0.9691 0.5018 0.3895; 0.7899 0.0749 0.2948; 0.3199 0.1487 0.2908"}}, "run_times": ["a crystal's r²SCAN+rVV10 relaxation in VASP, with steps from PET-MAD (12 atoms): 255 s on 16 vCPUs (AMD EPYC).", "a crystal's r²SCAN+rVV10 relaxation in VASP, with steps from PET-MAD (12 atoms): 1,068 s on 8 vCPUs (AMD EPYC).", "a search of the faces with the learned potential PET-MAD, 2 runs (60 atoms): 269 to 513 s each on 16 vCPUs (AMD EPYC).", "a film's r²SCAN+rVV10 relaxation in VASP, with steps from PET-MAD (60 atoms): 881 s on 16 vCPUs (Intel Xeon).", "relaxations with the learned potential PET-MAD (60 atoms): 48 s on 8 vCPUs (AMD EPYC).", "a film's single points in VASP, in r²SCAN+rVV10, r²SCAN, PBEsol and the LDA, with Bader's charges by critic2 (60 atoms): 1,309 s on 16 vCPUs (AMD EPYC).", "a film's one-shot HSE06 single point in VASP, after one in r²SCAN+rVV10 (60 atoms): 1,324 s on 16 vCPUs (Intel Xeon).", "a crystal's single points in VASP, in r²SCAN+rVV10, r²SCAN, PBEsol and the LDA, with Bader's charges by critic2, 2 runs (12 atoms): 188 to 268 s each on 8 vCPUs (AMD EPYC).", "a crystal's one-shot HSE06 single point in VASP, after one in r²SCAN+rVV10, 3 runs (12 atoms): 210 to 264 s each on 8 vCPUs (AMD EPYC).", "a crystal's single points in VASP, in r²SCAN+rVV10, r²SCAN, PBEsol and the LDA, with Bader's charges by critic2 (12 atoms): 322 s on 16 vCPUs (AMD EPYC)."]}